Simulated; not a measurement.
{"formula": "Na6CrCl8", "space_group": "I4/mmm", "property": "relaxed structure and formation energy", "method": {"name": "r²SCAN+U (U = 1 eV on Cr)", "program": "dft", "known_error": "On oxides and halides with a U in our tests, it missed measured formation enthalpies by 0.03 eV per atom and volumes by 1% on average. Its competing phases and elements may have used any of our builds. Put on one zero, their energies agreed within 0.13 meV per atom in nine of ten, but about one magnetic run in fifty ended in another state."}, "notes": ["A learned potential took the relaxation's first steps, and DFT finished it. No distortion of lower symmetry was looked for, except any that an order of spins or orbitals brings, so the crystal may be unstable against one.", "The hull is built from a list of measured and predicted phases of these elements, in the same method. Most of those were relaxed by a learned potential and then loosely by DFT, which in a few left the potential's cell as it was.", "The energies of the metals with a U, and of O₂, F₂ and Cl₂, each have a shift that is fitted to measured formation enthalpies.", "A label such as Na1 counts that element's sites, in the structure's order.", "The formation energy is relative to bcc Na, Cr's fitted energy and Cl₂'s fitted energy.", "In our tests on five chlorides and bromides, the gap in r²SCAN with a U was up to 1.5 eV too narrow.", "r²SCAN+U can choose the wrong magnetic order, or give one to a crystal that really has none.", "With a U, an order of the d orbitals can distort a crystal far more than it really does."], "caution": "Some of these results are doubtful; see the notes after them.", "values": {"formation_energy_eV_per_atom": -1.937, "energy_above_hull_meV_per_atom": 2, "band_gap_eV": 1.46, "gap_is_direct": false, "least_direct_gap_eV": 1.52, "density_g_per_cm3": 2.27, "volume_Å3_per_atom": 23.14, "magnetic_order": "ferromagnetic", "kind_of_order_is_decided_in_this_method": false, "net_moment_μB_per_formula_unit": 4.0, "dimensions_of_bonding": 3, "is_polar": false, "nearest_neighbours_Å": {"Cr–Cl": 2.44, "Na–Cl": 2.78}, "neighbours": {"Na1": "6 Cl (4 at 2.80 and 2 at 2.82 Å) [NaCl₆ octahedron, angles 76 to 104°]", "Na2": "6 Cl (4 at 2.78 and 2 at 2.84 Å) [NaCl₆ octahedron, angles 83 to 97°]", "Cr": "6 Cl (4 at 2.44 and 2 at 2.80 Å) [CrCl₆ octahedron, uneven bonds]", "Cl1": "6 Na (4 at 2.78 and 2 at 2.82 Å)", "Cl2": "4 Na at 2.78 Å and 1 Cr at 2.80 Å", "Cl3": "1 Cr at 2.44 Å and 4 Na (2 at 2.80 and 2 at 2.84 Å)"}, "shortest_distances_of_other_pairs_Å": {"Na–Na": 3.93, "Na–Cr": 3.93}, "lowest_mixture_of_other_formulas": [{"formula": "NaCl", "space_group": "Fm-3m", "share_of_atoms": 0.8, "formation_energy_eV_per_atom": -2.086, "structure_is_from": "the Materials Project"}, {"formula": "CrCl2", "space_group": "Cmc2_1", "share_of_atoms": 0.2, "formation_energy_eV_per_atom": -1.352, "structure_is_by_analogy": true}], "energy_above_that_mixture_meV_per_atom": 2}, "structure": {"cell": {"a": 7.851, "c": 11.262}, "sites": [["Na", "4c", 0, 0.5, 0], ["Na", "8f", 0.25, 0.25, 0.25], ["Cr", "2a", 0, 0, 0], ["Cl", "4d", 0, 0.5, 0.25], ["Cl", "4e", 0, 0, 0.2486], ["Cl", "8h", 0.2201, 0.2201, 0]], "relaxed_in": "r²SCAN+U (U = 1 eV on Cr)", "before_relaxation": {"source": "a calculated one, made by putting other elements into a structure from the Materials Project or the Crystallography Open Database and relaxing it with the learned potential PET-OMat", "space_group": "Fm-3m", "cell": {"a": 11.308}, "sites": [["Na", "24d", 0, 0.25, 0.25], ["Cr", "4a", 0, 0, 0], ["Cl", "8c", 0.25, 0.25, 0.25], ["Cl", "24e", 0.2248, 0, 0]]}}, "notes_on_the_results": {"notes": ["The crystal's relaxation began in space group Fm-3m with 15 atoms in the primitive cell, and didn't keep that symmetry.", "Through its 6 Cl, each Na shares edges with 8 Na and 2 Cr, and corners with 6 Na (Na–Cl–Na 166 to 180°). Through its 6 Cl, Cr shares edges with 12 Na.", "The CrCl₂ in the mixture lies 4 meV per atom below a measured form, which is in space group Pnnm (COD 2310476).", "No other structure of this formula was found to lie lower.", "The magnetic order is undecided, since the lowest states are too close to rank with confidence. The spins lie 7.9 Å or more apart and hardly couple, so they would be paramagnetic at all but the lowest temperatures.", "The gap depends on the order: in r²SCAN+U and on the same k-points, another state, with opposed spins and no net moment, has a gap that is 0.13 eV wider.", "Occupations of the d shells' natural orbitals, out of 1 for each spin, with U = 1 eV on Cr: Cr, majority 0.99 × 3, 0.98, 0.26 and minority 0.16, 0.09, 0.05, 0.03 × 2.", "The electrons with a U may settle in several states, and this is the lowest that a search found in this cell. The orbitals with a U have less symmetry than the starting structure, and the atoms were free to follow.", "The band gap is indirect, from Γ to the zone-boundary point k = (0.5, 0.5, 0.5). Both edges of the gap belong to the majority spin. The least direct gap within one spin lies at the zone-boundary point k = (0.5, 0.5, 0.5). Here k is in the reciprocal axes of the conventional cell."]}, "run_times": {"relaxation_and_ground_state": ["The learned potential PET-OMat, first guess at the structure, which DFT may not use (15 atoms): 6 s on 4 vCPUs (AMD EPYC).", "r²SCAN+U single point (15 atoms, 3×3×3 k-mesh, spin-polarised): 18 s on 4 vCPUs (Intel Xeon).", "r²SCAN+U search for the lowest filling of the orbitals, 3 runs (15 atoms, 2×2×2 k-mesh, spin-polarised, light settings): 13 s to 2.2 min each on 4 vCPUs (Intel Xeon), summing to 3.1 min.", "r²SCAN+U single point, 16 runs (spin-polarised): from 12 s (15 atoms, 32 k-points, light settings) to 34 s (30 atoms, 16 k-points, light settings) on 4 vCPUs (Intel Xeon), summing to 5.4 min.", "r²SCAN+U single point, 2 runs (30 atoms, spin-polarised): 9 s (16 k-points, light settings) and 27 s (64 k-points) on 16 vCPUs.", "r²SCAN+U relaxation, 3 runs (15 atoms, spin-polarised): from 10 s (3×3×3 k-mesh, 6 steps) to 23 s (75 k-points, 5 steps) on 16 vCPUs, summing to 44 s.", "r²SCAN+U single point with band energies, 2 runs (15 atoms, 128 k-points, spin-polarised): 11 s (bands at 11 k-points) and 20 s (bands at 29 k-points) on 16 vCPUs.", "Together these used 65 vCPU-minutes."]}}